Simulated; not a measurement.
{"material": "amorphous SiO₂/largely crystalline HfO₂ with an oxide layer of 50% Ge and 50% Ti", "family": "dipole layers between amorphous silica and largely crystalline hafnia", "design": {"dopant": "Ge", "codopant": "Ti", "share": 50}, "added_cations_1e14_per_cm2": {"Ge": 3.63, "Ti": 3.63}, "method": "Learned potentials made this structure. NEP89 quenched the two films, and PET-MAD relaxed them, and then, with every mass set to 25 u, melted the middle of the stack at 5000 K, held it at 3200 K for 4.5 ps, cooled it to 1400 K in 9 ps and then to 100 K, and relaxed it. r²SCAN at 500 eV (PAW, Γ point, dipole correction) then relaxed it for up to 12 steps, towards 0.12 eV/Å. Atoms tagged 0 stayed where the potentials put them, and those tagged 2 moved as one body. The undoped stacks' and crystalline oxides' values were calculated beforehand in the DFT code, with the same PAW files. A threshold shift is the vacuum step of a blank, which is the same stack with a layer of HfO₂, less this stack's.", "check_against_measurements": "This method missed its check: for six elements, differences between mean shifts were 0.32 V off, where 0.25 was allowed and predicting no change gives 0.44. That supports a large change's direction, and not its size. The other quantities are unchecked. No measured shift was compared for Ge. Measured with Ti alone, in other stacks: about +0.25 V for 1 nm of its oxide (Maeng et al., Applied Physics Letters 96, 082905, 2010).", "limits": "There is no silicon channel, gate metal or fixed charge, and the layer was put at the interface by hand. The potentials have no explicit long-range electrostatics. PET-MAD's energies favour large dipoles more than r²SCAN's do, so it probably exaggerates differences between layers. The slab's free faces can set its gap. The melt's height is fixed by an assumed volume for each oxide, which the added thickness mostly repeats.", "note": "This is one small glass. Its step scatters from glass to glass by 0.6 to 1.2 V, depending on the layer, so only the mean of many is a prediction. A state's shares are as the DFT code divides it among the atoms, and another division would give other shares.", "zero_of_the_shifts": "The blank only adds HfO₂ to HfO₂, which should shift nothing, yet its vacuum step lies 0.26 ± 0.05 V from that of the stack with no layer, for an unknown cause. So the zero of these shifts is unsure by about that much, and those from the blank were mostly more negative than the measured ones. This layer's mean shift is negative from the blank and positive from the stack with no layer, so the calculation doesn't show which way it moves a threshold.", "threshold_shift_of_all_cells_V": {"mean": -0.12, "standard_error": 0.07, "cells": 124, "mean_from_the_stack_with_no_layer": 0.134}, "r2SCAN": {"vacuum_step_hafnia_less_silica_eV": -1.268, "slab_gap_eV": 2.964, "highest_filled_state_shares": {"O": 0.94, "Si": 0.0, "Hf": 0.06, "Ge": 0.0, "Ti": 0.0}, "lowest_empty_state_shares": {"O": 0.2, "Si": 0.0, "Hf": 0.03, "Ge": 0.01, "Ti": 0.76}, "threshold_shift_V": -1.118, "largest_force_left_eV_per_angstrom": 0.108, "dopants": {"Ge": {"effective_coordination_number": 4.37, "oxygen_bond_angstrom": 1.802, "share_of_its_oxygens_on_Si": 0.35, "share_of_its_oxygens_on_Hf": 0.35}, "Ti": {"effective_coordination_number": 4.11, "oxygen_bond_angstrom": 1.86, "share_of_its_oxygens_on_Si": 0.19, "share_of_its_oxygens_on_Hf": 0.44}}, "Si_O_Si_bridges": 42, "oxygens_on_one_Si": 12, "O_O_bonds": 0}, "structure_from_the_learned_potentials": {"cell_angstrom": [10.5, 10.5, 29.0], "elements": "O Si Si Si O O O Si O O O Si Si O Si O Si Si Si O Si O O Si O O O Si Si O O O O O Si O O Si O O Si O O O O Si O O Si O O O O Si O Si O O O Si Si O O Si O O O O O O O O Hf O O Hf O O O O Hf O O Hf Hf O Hf O O O Hf O Hf O O O O O Hf O Hf O O O Hf O O Hf O O Hf Hf O O Hf O O O O Hf Hf O O O O Hf O Hf O O Hf O O O Hf O O O Hf O Hf O O Hf Ge O Ti O O O O O O Ge O Ge Ti O O O O Ti Ge O Ti O O O", "tags": "111000111110010001101110010110011100010110000011001010110000011100100001212122111212211222111112212121112212111121222211221111222212112222221121111111111111111111111111", "positions_angstrom": [[3.195, 8.564, 10.962], [3.908, 3.449, 11.44], [6.432, 7.34, 9.163], [1.159, 3.825, 5.971], [6.919, 7.622, 5.986], [6.469, 1.469, 6.208], [10.432, 4.282, 9.961], [9.458, 3.649, 11.08], [7.042, 4.018, 17.917], [1.544, 10.416, 10.718], [6.559, 6.895, 18.233], [8.874, 3.632, 6.296], [10.361, 4.846, 8.471], [1.855, 3.612, 18.171], [3.841, 4.795, 5.774], [1.033, 4.197, 7.557], [7.846, 0.888, 6.885], [8.237, 1.178, 9.941], [4.258, 9.389, 10.036], [4.77, 3.497, 5.376], [7.978, 6.236, 11.587], [9.734, 0.639, 10.138], [1.761, 0.092, 18.298], [8.081, 8.376, 6.87], [1.217, 0.791, 8.207], [7.157, 6.618, 12.913], [1.856, 8.238, 7.388], [2.533, 5.342, 13.27], [0.522, 10.466, 9.445], [8.982, 2.022, 6.59], [10.392, 9.069, 8.84], [3.763, 4.815, 12.344], [5.503, 8.388, 9.944], [5.206, 2.542, 11.82], [2.26, 1.358, 7.105], [3.602, 4.779, 7.374], [3.718, 9.927, 8.598], [7.335, 3.425, 16.381], [2.317, 4.683, 5.182], [8.408, 2.759, 10.235], [2.178, 9.458, 11.882], [7.567, 8.204, 8.43], [1.594, 2.268, 5.956], [10.159, 4.002, 5.345], [4.715, 6.122, 5.453], [6.066, 3.047, 6.259], [4.529, 8.54, 15.023], [4.622, 0.288, 10.734], [0.318, 7.854, 7.864], [0.245, 6.421, 8.637], [1.211, 1.356, 13.746], [8.157, 9.908, 6.329], [2.52, 2.648, 11.765], [4.162, 3.597, 8.316], [10.427, 2.998, 12.211], [5.706, 0.98, 11.697], [7.372, 3.883, 5.734], [3.384, 2.216, 7.917], [7.768, 0.681, 8.471], [3.17, 9.232, 7.222], [5.41, 7.195, 6.463], [4.018, 3.894, 9.888], [7.093, 6.323, 10.233], [1.358, 2.698, 12.9], [5.585, 6.609, 7.978], [2.811, 0.039, 6.328], [0.957, 8.652, 12.562], [9.612, 7.793, 6.743], [8.996, 4.578, 7.619], [4.389, 8.449, 6.531], [5.712, 3.369, 7.83], [5.703, 0.241, 13.129], [4.152, 0.022, 23.389], [8.014, 4.606, 15.521], [5.625, 0.023, 22.004], [5.656, 8.759, 18.283], [2.86, 8.78, 23.761], [8.145, 7.021, 21.81], [10.016, 7.975, 17.009], [6.834, 8.849, 20.093], [0.408, 1.823, 18.514], [8.148, 3.522, 21.811], [9.392, 8.752, 19.737], [4.152, 3.523, 23.392], [6.737, 5.275, 22.296], [4.215, 5.256, 19.292], [0.554, 5.286, 18.422], [5.62, 7.024, 22.002], [0.053, 1.772, 23.812], [0.053, 8.774, 23.814], [3.232, 0.092, 19.691], [0.794, 5.056, 16.361], [8.15, 3.412, 19.696], [7.045, 1.772, 20.062], [1.573, 7.109, 18.264], [2.899, 0.024, 21.803], [5.3, 8.771, 23.817], [4.264, 2.948, 17.815], [9.404, 3.522, 23.392], [7.165, 0.721, 11.054], [1.486, 5.277, 22.29], [1.718, 1.879, 20.112], [9.736, 0.178, 18.018], [5.794, 3.06, 15.948], [1.49, 1.774, 22.289], [0.368, 7.026, 21.999], [4.228, 8.712, 19.678], [6.74, 1.773, 22.297], [4.237, 1.726, 20.141], [9.504, 6.014, 19.269], [7.576, 6.454, 14.822], [7.958, 7.032, 19.732], [5.624, 3.524, 22.005], [7.134, 5.194, 20.254], [1.489, 8.775, 22.288], [0.374, 0.024, 21.998], [0.051, 5.274, 23.815], [5.298, 5.274, 23.818], [9.042, 10.354, 15.104], [3.265, 3.347, 19.714], [9.402, 7.023, 23.392], [8.15, 0.017, 21.811], [1.75, 5.293, 20.149], [4.207, 7.311, 17.393], [1.065, 9.638, 15.579], [8.321, 0.061, 19.649], [2.897, 3.525, 21.808], [9.407, 0.02, 23.391], [8.111, 5.275, 23.765], [8.113, 1.775, 23.767], [0.464, 8.963, 18.492], [2.857, 5.279, 23.761], [1.746, 8.764, 20.178], [8.157, 2.043, 16.529], [6.738, 8.773, 22.295], [2.893, 7.032, 21.806], [0.372, 3.525, 21.999], [2.861, 1.776, 23.76], [4.149, 7.025, 23.39], [5.301, 1.773, 23.818], [2.985, 7.027, 19.651], [9.791, 3.589, 18.435], [8.111, 8.772, 23.768], [5.256, 5.112, 17.586], [4.838, 1.567, 16.798], [7.252, 10.024, 17.9], [7.768, 0.282, 16.253], [3.078, 10.066, 13.109], [7.864, 8.204, 15.605], [1.925, 3.913, 13.991], [9.78, 7.135, 14.195], [9.515, 1.706, 19.998], [3.547, 5.061, 16.35], [0.091, 7.163, 12.625], [5.94, 0.473, 15.75], [1.604, 0.749, 15.351], [9.778, 8.657, 15.42], [8.541, 4.736, 11.833], [1.116, 2.1, 16.358], [4.577, 0.144, 17.955], [1.256, 5.866, 12.408], [2.044, 3.908, 16.264], [4.096, 6.883, 15.62], [5.718, 6.097, 15.611], [4.468, 10.184, 14.333], [2.97, 6.511, 14.283], [9.327, 7.163, 11.423], [3.469, 1.004, 15.496]]}, "structure_after_r2SCAN": {"cell_angstrom": [10.5, 10.5, 29.0], "elements": "O Si Si Si O O O Si O O O Si Si O Si O Si Si Si O Si O O Si O O O Si Si O O O O O Si O O Si O O Si O O O O Si O O Si O O O O Si O Si O O O Si Si O O Si O O O O O O O O Hf O O Hf O O O O Hf O O Hf Hf O Hf O O O Hf O Hf O O O O O Hf O Hf O O O Hf O O Hf O O Hf Hf O O Hf O O O O Hf Hf O O O O Hf O Hf O O Hf O O O Hf O O O Hf O Hf O O Hf Ge O Ti O O O O O O Ge O Ge Ti O O O O Ti Ge O Ti O O O", "tags": "111000111110010001101110010110011100010110000011001010110000011100100001212122111212211222111112212121112212111121222211221111222212112222221121111111111111111111111111", "positions_angstrom": [[3.159, 8.549, 10.92], [3.836, 3.418, 11.427], [6.416, 7.349, 9.149], [1.159, 3.825, 5.971], [6.919, 7.622, 5.986], [6.469, 1.469, 6.208], [10.398, 4.276, 9.953], [9.381, 3.658, 11.036], [6.685, 4.044, 17.698], [1.506, 10.416, 10.687], [6.21, 6.943, 18.036], [8.874, 3.632, 6.296], [10.361, 4.846, 8.471], [1.512, 3.655, 17.99], [3.841, 4.795, 5.774], [1.033, 4.197, 7.557], [7.846, 0.888, 6.885], [8.205, 1.195, 9.937], [4.246, 9.383, 10.032], [4.77, 3.497, 5.376], [7.88, 6.22, 11.514], [9.709, 0.67, 10.123], [1.405, 0.133, 18.087], [8.081, 8.376, 6.87], [1.217, 0.791, 8.207], [6.966, 6.607, 12.774], [1.856, 8.238, 7.388], [2.365, 5.314, 13.154], [0.488, 10.482, 9.426], [8.982, 2.022, 6.59], [10.392, 9.069, 8.84], [3.65, 4.792, 12.307], [5.508, 8.4, 9.949], [5.127, 2.521, 11.857], [2.26, 1.358, 7.105], [3.602, 4.779, 7.374], [3.718, 9.927, 8.598], [6.984, 3.416, 16.176], [2.317, 4.683, 5.182], [8.337, 2.789, 10.164], [2.108, 9.421, 11.819], [7.567, 8.204, 8.43], [1.594, 2.268, 5.956], [10.159, 4.002, 5.345], [4.715, 6.122, 5.453], [6.066, 3.047, 6.259], [4.334, 8.536, 14.935], [4.596, 0.291, 10.71], [0.318, 7.854, 7.864], [0.245, 6.421, 8.637], [1.067, 1.3, 13.624], [8.157, 9.908, 6.329], [2.435, 2.618, 11.7], [4.162, 3.597, 8.316], [10.314, 2.953, 12.146], [5.661, 0.972, 11.697], [7.372, 3.883, 5.734], [3.384, 2.216, 7.917], [7.768, 0.681, 8.471], [3.17, 9.232, 7.222], [5.41, 7.195, 6.463], [4.006, 3.874, 9.886], [7.032, 6.253, 10.147], [1.247, 2.652, 12.809], [5.585, 6.609, 7.978], [2.811, 0.039, 6.328], [0.879, 8.594, 12.455], [9.612, 7.793, 6.743], [8.996, 4.578, 7.619], [4.389, 8.449, 6.531], [5.712, 3.369, 7.83], [5.643, 0.178, 13.096], [3.742, 0.06, 23.177], [7.706, 4.577, 15.329], [5.214, 0.061, 21.792], [5.276, 8.815, 18.117], [2.45, 8.818, 23.549], [7.734, 7.059, 21.597], [9.656, 7.982, 16.822], [6.446, 8.883, 19.902], [0.044, 1.868, 18.301], [7.738, 3.56, 21.599], [9.022, 8.794, 19.521], [3.742, 3.561, 23.179], [6.326, 5.313, 22.083], [3.846, 5.315, 19.16], [0.19, 5.33, 18.201], [5.209, 7.062, 21.79], [-0.357, 1.81, 23.6], [-0.357, 8.812, 23.602], [2.858, 0.13, 19.502], [0.504, 5.071, 16.148], [7.778, 3.441, 19.482], [6.663, 1.816, 19.828], [1.216, 7.149, 18.052], [2.489, 0.062, 21.591], [4.89, 8.809, 23.605], [3.952, 2.988, 17.653], [8.994, 3.56, 23.18], [7.133, 0.76, 11.059], [1.076, 5.315, 22.078], [1.342, 1.919, 19.901], [9.366, 0.214, 17.792], [5.472, 3.0, 15.714], [1.079, 1.813, 22.076], [-0.042, 7.064, 21.787], [3.841, 8.752, 19.511], [6.329, 1.811, 22.085], [3.853, 1.762, 19.983], [9.124, 6.062, 19.014], [7.275, 6.442, 14.688], [7.598, 7.072, 19.527], [5.214, 3.562, 21.792], [6.742, 5.229, 20.028], [1.078, 8.813, 22.075], [-0.037, 0.062, 21.786], [-0.359, 5.312, 23.602], [4.888, 5.312, 23.605], [8.79, 10.389, 14.941], [2.912, 3.384, 19.531], [8.992, 7.061, 23.179], [7.74, 0.055, 21.599], [1.342, 5.345, 19.938], [3.848, 7.363, 17.258], [0.795, 9.63, 15.49], [7.951, 0.087, 19.445], [2.487, 3.563, 21.595], [8.997, 0.059, 23.178], [7.7, 5.313, 23.553], [7.703, 1.813, 23.554], [0.103, 9.001, 18.267], [2.447, 5.317, 23.549], [1.349, 8.806, 19.965], [7.83, 2.059, 16.416], [6.328, 8.811, 22.082], [2.482, 7.07, 21.593], [-0.038, 3.563, 21.787], [2.45, 1.814, 23.548], [3.739, 7.063, 23.178], [4.891, 1.811, 23.605], [2.603, 7.074, 19.452], [9.445, 3.633, 18.242], [7.7, 8.81, 23.555], [4.955, 5.205, 17.503], [4.545, 1.603, 16.646], [6.924, 9.989, 17.723], [7.53, 0.283, 16.119], [2.962, 10.068, 13.039], [7.595, 8.225, 15.367], [1.772, 3.887, 13.884], [9.607, 7.116, 14.055], [9.14, 1.735, 19.776], [3.26, 5.112, 16.233], [-0.031, 7.131, 12.519], [5.678, 0.453, 15.662], [1.382, 0.727, 15.254], [9.494, 8.667, 15.225], [8.484, 4.746, 11.808], [0.836, 2.112, 16.185], [4.251, 0.193, 17.817], [1.096, 5.808, 12.265], [1.772, 3.934, 16.116], [3.808, 6.896, 15.5], [5.434, 6.112, 15.487], [4.334, 10.186, 14.266], [2.732, 6.529, 14.136], [9.198, 7.175, 11.329], [3.229, 0.994, 15.377]]}, "run_times": ["melt and quench of 2 cells with the learned potential PET-MAD, 64 runs (168 atoms): 2,103 to 5,665 s each on 4 vCPUs (AMD EPYC, Intel Xeon).", "r²SCAN relaxation, 126 runs (168 atoms): 106 to 608 s each on 16 vCPUs (AMD EPYC, Intel Xeon).", "HSE06 single point, 4 runs (168 atoms): 455 to 755 s each on 16 vCPUs (AMD EPYC)."]}